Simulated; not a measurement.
{"material": "HfSSe on MoS₂", "family": "stacked monolayers of transition-metal dichalcogenides", "design": {"first": "MoS2", "second": "HfSSe"}, "what": "The band offsets of one monolayer on another. The barrier for an electron is the second sheet's conduction edge less the first's, and for a hole the first's valence edge less the second's. Where a sheet's two faces are of different elements, the one named last faces the other sheet. A polar sheet's free structure may be given either way up. No sheet's stability was tested. Structures are Cartesian, in Å.", "method": "Each free sheet is relaxed in r²SCAN+rVV10 within its structure type, after a rough relaxation in PBEsol. Its band edges against the vacuum are HSE06's, with r²SCAN's shift by spin–orbit coupling. A slightly strained common cell, relaxed in r²SCAN+rVV10, adds the dipole that joining makes. It stands for a twisted or incommensurate stack, on which the spacing and binding depend. The sheets' mixing of states and screening of each other are left out, as are excitons, and an alloy is one ordered cell. All is in VASP, without spin polarisation.", "check_against_measurements": {"summary": "Five measured barriers for electrons, all between dichalcogenides of Mo, W or Pt, were missed by 0.07 eV on average, and the difference between two that share a sheet by 0.13 eV, against 0.29 for predicting no change. Three are differences of excitons' energies that neglect their binding, so are probably too small (Baranowski 2017, Catanzaro 2023, Zhao 2024), one is converted from a valence offset (Li 2021, with Goryca 2019's gaps), and the only one from tunnelling spectra was missed by 0.26 eV (Zhang 2025). No polar sheet, no sheet of Zr, Hf or Pd, and no gap or binding energy was checked.", "properties": {"barrier for electrons": {"bar": "missed, with only five measured junctions and four independent changes, where it asks for six of each (their error in a change was 0.13 eV, against 0.29 for predicting none)", "least_change_taken_as_resolved": "0.3 eV"}}, "failed": {"barrier for holes": "an error in a change of 1.12 eV, against a bar of 0.35 and 1.07 for predicting no change, mostly through three doubtful measurements among nine"}}, "caution": "Some of these results are doubtful; see the notes after them.", "first": {"name": "MoS2", "formula": "MoS2", "structure_type": "trigonal prisms, like MoS₂", "edges_against_the_facing_vacuum_eV": {"r2SCAN": {"valence": -6.111, "conduction": -4.344}, "HSE06": {"valence": -6.361, "conduction": -4.207}, "HSE06_with_spin_orbit_shift": {"valence": -6.286, "conduction": -4.212}}, "edges_in_this_cell's_zone": ["K", "K"], "gap_eV": 2.074, "least_direct_gap_eV": 2.074, "vacuum_rise_from_far_to_facing_side_eV": 0.0, "before_relaxing": {"symbols": ["S", "Mo", "S"], "cell": [[3.1571, 0.0, 0.0], [-1.57855, 2.734129, 0.0], [0.0, 0.0, 17.153204]], "positions": [[-0.0, 1.822753, 7.0], [0.0, 0.0, 8.576602], [-0.0, 1.822753, 10.153204]]}, "relaxed": {"symbols": ["S", "Mo", "S"], "cell": [[3.174149, 0.0, 0.0], [-1.587075, 2.748894, 0.0], [0.0, 0.0, 17.111484]], "positions": [[-0.0, 1.832596, 7.0], [-0.0, 0.0, 8.555742], [-0.0, 1.832596, 10.111484]]}}, "second": {"name": "HfSSe", "formula": "HfSeS", "structure_type": "octahedra, like CdI₂", "edges_against_the_facing_vacuum_eV": {"r2SCAN": {"valence": -6.143, "conduction": -4.984}, "HSE06": {"valence": -6.394, "conduction": -4.838}, "HSE06_with_spin_orbit_shift": {"valence": -6.246, "conduction": -4.835}}, "edges_in_this_cell's_zone": ["Γ", "M"], "gap_eV": 1.411, "least_direct_gap_eV": 2.289, "vacuum_rise_from_far_to_facing_side_eV": 0.069, "before_relaxing": {"symbols": ["S", "Hf", "Se"], "cell": [[3.6465, 0.0, 0.0], [-1.82325, 3.157962, 0.0], [0.0, 0.0, 17.129279]], "positions": [[-0.0, 2.105308, 7.0], [0.0, 0.0, 8.438812], [1.82325, 1.052654, 10.129279]]}, "relaxed": {"symbols": ["S", "Hf", "Se"], "cell": [[3.689182, 0.0, 0.0], [-1.844591, 3.194925, 0.0], [0.0, 0.0, 16.992775]], "positions": [[-0.0, 2.12995, 7.0], [-0.0, 0.0, 8.385896], [1.844591, 1.064975, 9.992775]]}}, "alignment": "type I, with both carriers lowest in HfSSe", "barriers_from_first_into_second_eV": {"electron": -0.621, "hole": -0.041}, "stack": {"principal_strains": [[0.0033, 0.0033], [-0.0032, -0.0032]], "spacing_A": 3.421, "rigid_binding_meV_per_A2": 15.77, "rise_of_second_sheet_by_the_dipole_eV": 0.002, "before_relaxing": {"symbols": ["S", "Mo", "S", "S", "Mo", "S", "S", "Mo", "S", "S", "Mo", "S", "S", "Hf", "Se", "S", "Hf", "Se", "S", "Hf", "Se"], "cell": [[6.369108, 0.0, 0.0], [-3.184554, 5.51581, 0.0], [0.0, 0.0, 23.443259]], "positions": [[0.0, 1.838603, 7.0], [0.0, 0.0, 8.555742], [0.0, 1.838603, 10.111484], [-1.592277, 4.596508, 7.0], [-1.592277, 2.757905, 8.555742], [-1.592277, 4.596508, 10.111484], [3.184554, 1.838603, 7.0], [3.184554, 0.0, 8.555742], [3.184554, 1.838603, 10.111484], [1.592277, 4.596508, 7.0], [1.592277, 2.757905, 8.555742], [1.592277, 4.596508, 10.111484], [1.371518, 2.008603, 16.443259], [0.31, 3.847206, 15.057363], [-0.751518, 2.008603, 13.450484], [4.556072, 0.17, 16.443259], [3.494554, 2.008603, 15.057363], [2.433036, 0.17, 13.450484], [-1.813036, 3.847206, 16.443259], [0.31, 0.17, 15.057363], [2.433036, 3.847206, 13.450484]]}, "relaxed": {"symbols": ["S", "Mo", "S", "S", "Mo", "S", "S", "Mo", "S", "S", "Mo", "S", "S", "Hf", "Se", "S", "Hf", "Se", "S", "Hf", "Se"], "cell": [[6.369108, 0.0, 0.0], [-3.184554, 5.51581, 0.0], [0.0, 0.0, 23.526385]], "positions": [[0.000305, 1.838455, 7.0], [3.9e-05, -0.000502, 8.552507], [0.003652, 1.838104, 10.100739], [-1.592352, 4.59628, 7.000498], [-1.591903, 2.7573, 8.552704], [-1.593116, 4.593884, 10.106076], [3.184682, 1.838621, 7.000602], [3.183692, 0.000293, 8.552841], [3.185302, 1.838822, 10.107751], [1.592291, 4.596584, 7.000293], [1.593168, 2.758415, 8.552448], [1.58936, 4.59903, 10.104015], [1.370536, 2.008912, 16.525969], [0.309836, 3.84719, 15.135052], [-0.754299, 2.009395, 13.528192], [4.55508, 0.169868, 16.526091], [3.494948, 2.008705, 15.136837], [2.43449, 0.170647, 13.523589], [-1.813791, 3.848232, 16.526385], [0.310102, 0.169913, 15.134384], [2.435306, 3.845534, 13.525093]]}}, "notes_on_the_results": {"warnings": ["One barrier is too near zero for this method to settle the type of alignment."]}, "run_times": ["r²SCAN+rVV10 relaxation of a free sheet in VASP, on 10×10 k-points (3 atoms): 214 s on 16 vCPUs (AMD EPYC).", "r²SCAN and HSE06 bands of a free sheet in VASP, on 18×18 k-points (3 atoms): 207 s on 16 vCPUs (AMD EPYC).", "r²SCAN bands of a free sheet with spin–orbit coupling in VASP, on 36×36 k-points (3 atoms): 238 s on 16 vCPUs (AMD EPYC).", "r²SCAN+rVV10 relaxation of a free sheet in VASP, on 9×9 k-points (3 atoms): 1,118 s on 16 vCPUs (AMD EPYC).", "r²SCAN and HSE06 bands of a free sheet in VASP, on 12×12 k-points (3 atoms): 145 s on 16 vCPUs (Intel Xeon).", "r²SCAN bands of a free sheet with spin–orbit coupling in VASP, on 24×24 k-points (3 atoms): 318 s on 16 vCPUs (Intel Xeon).", "r²SCAN+rVV10 search for the stack's spacing in VASP, on 4×4 k-points (21 atoms): 762 s on 16 vCPUs (AMD EPYC).", "r²SCAN+rVV10 relaxation of the stack in VASP, on 4×4 k-points (21 atoms): 498 s on 16 vCPUs (Intel Xeon).", "r²SCAN+rVV10 energy and dipole of the stack in VASP, on 4×4 k-points (21 atoms): 326 s on 16 vCPUs (AMD EPYC).", "r²SCAN+rVV10 energy and dipole of the stack's lower sheet in VASP, on 4×4 k-points (12 atoms): 231 s on 16 vCPUs (AMD EPYC).", "r²SCAN+rVV10 energy and dipole of the stack's upper sheet in VASP, on 4×4 k-points (9 atoms): 256 s on 16 vCPUs (Intel Xeon)."]}